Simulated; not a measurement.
{"what": "Modifying a surface, as before an etch: H replaced by F, on diamond(111), with one H on each top C atom", "coverage": "12 exchanges in the cell, which is 13.7 per nm², or 3/4 for each (1×1) cell of the unreconstructed face", "series": "The coverage changes, through 1, 4, 8, 12 and 16 in the cell.", "method": "Plane-wave PAW DFT in our DFT code, with a smooth cutoff centred on 570 eV, a Γ-centred 3×3 mesh, a dipole correction, and Gaussian smearing of 0.02 eV, extrapolated to zero. Slabs and gases were relaxed in r²SCAN+rVV10. RPBE, rev-vdW-DF2 and HSE06 are single points on the r²SCAN+rVV10 structures and lattice, and of those only rev-vdW-DF2 has dispersion. The cell keeps the untreated lattice, so a modified layer can be strained. Energies have no zero-point, thermal or spin–orbit terms, and none is a barrier. Each slab's energy had a search for lower electronic states, spin-polarised ones included (a lighter one in HSE06). Each gas is the lowest of a few shapes, in each functional's own lowest spin, which needn't be the measured ground state.", "starting_surface": "C₉₆H₃₂, over 87.7 Å². The slab was cut from the bulk crystal, with 3 bilayers and an H-capped back. The lowest bilayer and its H are held.", "search": "Basin hopping with short anneals, on the learned potentials PET-MAD-XS and PET-MAD-S (1.6), which have no spin, tried 19,136 structures, with the added atoms on the surface, in its bonds and beneath it. The lowest structures at a lower coverage (repeated at other sites) and with other added elements were also tried here, first on a learned potential. The surface's own atoms could move, but none was added or lost beyond the exchange, which fixes only the net composition. A structure didn't count if a molecule had come off (but for a hydride that hydrogen bonds hold), if two like added atoms had bonded, if one lay among the held atoms, or if it stood over 6 Å above the starting top. DFT calculated 16 of them and relaxed 10, with PET-MAD-S choosing the optimiser's steps. The lowest in this cell needn't be the real surface's form, nor one that it can reach.", "known_errors": "This kind's check against measurements passed for structures, and missed for energies and levels. In r²SCAN+rVV10, 25 bond lengths of adatoms on metals, Si and Ge were off by a mean 1.3% (0.03 Å), and the commonest site was right in all 30 layers, though for I on Ni(100) the lowest structure was a rebuilt one, and not the measured overlayer. It overbound H, O, Cl and I on metals by a mean 12% of the bond to the free atom (0.41 eV in 14 cases, against a mark of 8%), and by 28% in the four with a halogen. On those 14, rev-vdW-DF2 erred by 12% and RPBE by 5%. They take the lowest calculated coverage, which can be below the measured one. In r²SCAN+rVV10, eight changes of a work function, ionisation energy or electron affinity were off by a mean 38% (0.51 eV, against a mark of 25%), and 11 of 12 measured signs were right. The largest error was 87% (2.6 eV), for O on diamond, where the search found a rebuilt layer that the real surface needn't have. No binding energy was checked on a semiconductor. Against nine measured enthalpies of reactions among main-group gases, the bare electronic energies were off by a mean 2% (0.16 eV) in r²SCAN+rVV10, 8% in RPBE, 5% in rev-vdW-DF2 and 2% in HSE06. Against four of tungsten's fluorides, which also lack spin–orbit coupling, r²SCAN+rVV10 overbound by a mean 7% (0.9 eV). Removal energies haven't been checked against measurements, and aren't etch rates. They can jump by several eV between coverages, with how well the hole heals. Of about 1,600 whose remaining atoms another calculation also reached, a fifth were over 10% lower with the rest in its lowest known form. RPBE's removal energies can be far below the others'. In one test each on Si, TiN and HfO₂, relaxing the slabs in RPBE at its own volume raised them by 1, 5 and 19% (up to 0.65 eV), which closed under a fifth of that difference. A second search, twice as hard and from another seed, ended over 0.05 eV a cell above or below the first in 3 of 78 plain overlayers, and in 33 of 76 rebuilt layers. Those 33 differed by a median 3% of the mean reaction energy (0.04 eV), and four by over 10%. On the same structures and one k-point, VASP differed from our DFT code by a mean 0.7% in both 173 reaction energies (0.01 eV) and 100 removal energies (0.03 eV).", "lowest_structure_in_r²SCAN+rVV10": "The added atoms lie on the surface, and break none of its back bonds.", "reaction_energies_eV (negative is downhill)": [{"reaction": "H(surface) + HF(g) → F(surface) + H₂(g)", "mean_from_the_starting_surface": {"r²SCAN+rVV10": 0.95, "RPBE": 1.24, "rev-vdW-DF2": 0.98, "HSE06": 1.21}, "methods_on_its_sign": "they agree", "mean_from_8_to_12_in_the_cell": {"r²SCAN+rVV10": 1.28, "RPBE": 1.61, "rev-vdW-DF2": 1.32, "HSE06": 1.55}}, {"reaction": "H(surface) + 1/2 F₂(g) → F(surface) + 1/2 H₂(g)", "mean_from_the_starting_surface": {"r²SCAN+rVV10": -1.86, "RPBE": -1.46, "rev-vdW-DF2": -1.74, "HSE06": -1.7}, "methods_on_its_sign": "they agree"}], "taking_off_an_atom": {"about": "The energy to take one atom of the surface into the gas, alone or with ligands from within 5 Å. PET-MAD-S ranked up to 12 unlike atoms that have enough within that reach, mostly with only their own and the nearest others, and DFT relaxed what the easiest of those left behind. That had no further search, so each value is an upper bound on its reaction's energy in this cell. A lone atom was taken from a modified site. Bonds and moves are net changes, since a like atom can drop into the hole. Only these products were tried.", "from_this_surface": [{"leaves_as": "CF(g)", "its_unpaired_electrons_in_r²SCAN+rVV10": 1, "energy_eV": {"r²SCAN+rVV10": 9.38, "RPBE": 8.11, "rev-vdW-DF2": 9.23, "HSE06": 9.47}, "methods_on_the_sign": "they agree", "bonds_cut": {"C–C": 3}, "its_ligands": "It had 1 of its 1 ligand already.", "atoms_tried": 6, "largest_move_of_the_rest_Å": 0.12}, {"leaves_as": "CF₂(g)", "its_unpaired_electrons_in_r²SCAN+rVV10": 0, "energy_eV": {"r²SCAN+rVV10": 8.36, "RPBE": 6.57, "rev-vdW-DF2": 7.89, "HSE06": 8.31}, "methods_on_the_sign": "they agree", "bonds_cut": {"C–C": 3, "C–F": 1}, "its_ligands": "It had 1 of its 2 ligands, and took 1 from other atoms.", "atoms_tried": 7, "largest_move_of_the_rest_Å": 0.16}, {"leaves_as": "CF₄(g)", "its_unpaired_electrons_in_r²SCAN+rVV10": 0, "energy_eV": {"r²SCAN+rVV10": 7.68, "RPBE": 5.62, "rev-vdW-DF2": 7.42, "HSE06": 7.42}, "methods_on_the_sign": "they agree", "bonds_cut": {"C–F": 3, "C–C": 3}, "its_ligands": "It had 1 of its 4 ligands, and took 3 from other atoms.", "atoms_tried": 7, "largest_move_of_the_rest_Å": 0.14}], "from_the_starting_surface": [{"leaves_as": "CH(g)", "its_unpaired_electrons_in_r²SCAN+rVV10": 1, "energy_eV": {"r²SCAN+rVV10": 11.48, "RPBE": 10.68, "rev-vdW-DF2": 11.51, "HSE06": 11.79}, "methods_on_the_sign": "they agree", "bonds_cut": {"C–C": 3}, "its_ligands": "It had 1 of its 1 ligand already.", "atoms_tried": 2, "largest_move_of_the_rest_Å": 0.11}]}, "the_modified_layer": {"about": "All in r²SCAN+rVV10, as means over each group. For the surface's own atoms, two numbers are the values before and after the modification. Bonds are judged by distance. A back bond joins two of the starting surface's atoms, other than H and terminal groups, and counts as broken once it's 25% longer or another atom has gone into it. ICOHP (more negative for a stronger covalent bond, and not a bond energy) and the bond order ICOBI come from our DFT code's own, still provisional projection, and compare only between bonds of the same elements. Bader's charges are left out where their basins are in doubt. Löwdin's depend on the projection, and show only trends.", "added_atoms": [{"atoms": "12 F, bonded to 1 C", "height_over_those_Å": 1.38, "Bader_charge_e": -0.64, "Löwdin_charge_e": -0.25, "F–C": {"length_Å": 1.376, "ICOHP_eV": -11.98, "ICOBI": 0.88}}], "lowest_and_highest_added_atom_over_the_starting_top_Å": [0.28, 0.28], "mean_distance_to_the_nearest_like_added_atom_Å": {"F": 2.48}, "the_surface's_atoms": [{"atoms": "12 C, bonded to 1 F of the added atoms", "rise_Å": 0.01, "Bader_charge_e": [0.02, 0.6], "change_of_Löwdin_charge_e": 0.46, "back_bonds_an_atom": {"before": 3.0, "kept": 3.0}, "kept_back_bonds": {"to": "C", "length_Å": [1.532, 1.535], "ICOHP_eV": [-10.78, -10.83], "ICOBI": [0.967, 0.941]}}], "broken_back_bonds_in_the_cell": 0}, "levels_eV": {"about": "The edges are the highest filled and lowest empty levels on the mesh, from the vacuum over the top face. The whole slab's are often states of its untreated back, so the upper half's take only levels with a third or more of their weight above about the starting slab's middle, and can jump by 1 eV or more as a level crosses that share. They are a thin slab's, which may be surface states, and aren't the bulk's ionisation energy or electron affinity.", "edges": {"r²SCAN+rVV10": {"before": {"whole_slab": [-3.81, -0.7], "upper_half": [-3.81, -0.7]}, "after": {"whole_slab": [-7.36, -4.29], "upper_half": [-7.36, "none near the gap"]}}, "HSE06": {"before": {"whole_slab": [-4.24, -0.72], "upper_half": [-4.24, -0.72]}, "after": {"whole_slab": [-8.03, -4.56], "upper_half": [-8.03, "none near the gap"]}}}, "rise_of_the_vacuum_level_over_the_held_atoms'_potential": {"r²SCAN+rVV10": 3.71, "RPBE": 3.55, "rev-vdW-DF2": 3.57, "HSE06": 3.93}}, "other_structures": {"others_that_r²SCAN+rVV10_relaxed_to_within_0.01_to_0.2_eV_a_cell": 5, "some_with_other_sites_or_bonds (which needn't be the next lowest)": [{"r²SCAN+rVV10_energy_above_this_one_eV_a_cell": 0.91, "added_atoms": "12 F bonded to 1 C. Broken bonds of the surface's own: 32. New ones: 32."}]}, "structure": {"about": "Relaxed in r²SCAN+rVV10, in Cartesian Å, and without its 48 deepest atoms.", "cell": [[10.062, 0.0, 0.0], [-5.031, 8.714, 0.0], [0.0, 0.0, 26.0]], "added": ["F 2.51 7.26 9.08", "F -1.26 5.08 9.08", "F 5.03 2.90 9.08", "F 1.26 0.73 9.08", "F 1.27 5.06 9.08", "F 6.27 5.11 9.08", "F 3.79 0.70 9.08", "F 8.79 0.75 9.08", "F 5.04 7.24 9.08", "F -0.02 7.28 9.08", "F 2.50 2.93 9.08", "F 7.56 2.88 9.08"], "others": ["H 6.29 0.73 8.81", "H -2.51 7.26 8.81", "H 0.00 2.91 8.81", "H 3.78 5.09 8.81", "C -2.51 7.26 7.72", "C 3.77 5.08 7.72", "C 6.29 0.73 7.72", "C 0.00 2.91 7.72", "C 2.51 7.26 7.71", "C 1.25 0.72 7.71", "C -1.26 5.08 7.71", "C 5.03 2.90 7.71", "C 1.26 5.08 7.71", "C 0.00 7.27 7.71", "C 5.03 7.26 7.71", "C 3.78 0.72 7.71", "C 2.51 2.91 7.71", "C 8.80 0.73 7.71", "C 7.55 2.90 7.71", "C 6.29 5.09 7.71", "C 3.77 7.99 7.22", "C 6.29 3.63 7.22", "C 2.52 1.45 7.22", "C 0.00 5.81 7.22", "C 2.52 5.81 7.22", "C 1.26 7.99 7.22", "C 5.04 1.45 7.22", "C 3.77 3.64 7.22", "C -3.77 7.98 7.22", "C 0.00 1.46 7.22", "C -1.25 3.63 7.22", "C -2.52 5.81 7.22", "C 5.03 5.81 7.21", "C 7.54 1.45 7.21", "C -1.26 7.98 7.21", "C 1.25 3.63 7.21", "C 2.51 5.81 5.67", "C 1.26 7.99 5.67", "C 5.03 1.45 5.67", "C 3.77 3.63 5.67", "C 0.00 1.45 5.67", "C -2.52 5.81 5.67", "C -3.77 7.99 5.67", "C -1.26 3.63 5.67", "C 0.00 5.81 5.67", "C 2.52 1.45 5.67", "C 3.77 7.99 5.67", "C 6.29 3.63 5.67", "C -1.26 7.99 5.67", "C 1.26 3.63 5.67", "C 7.55 1.45 5.67", "C 5.03 5.81 5.67", "C 3.77 6.53 5.16", "C 7.55 0.00 5.16", "C 6.29 2.18 5.16", "C 5.03 4.36 5.16", "C -2.52 8.71 5.16", "C 1.26 2.18 5.16", "C 0.00 4.36 5.16", "C -1.26 6.54 5.16", "C 1.26 6.54 5.16", "C 3.77 2.18 5.16", "C 0.00 0.00 5.16", "C -2.51 4.36 5.16", "C 5.03 0.00 5.15", "C 2.52 4.36 5.15", "C -1.26 2.18 5.15", "C -3.77 6.54 5.15"]}, "run_times": ["r²SCAN+rVV10 relaxation of the starting surface in our DFT code, with other functionals' single points (128 atoms): 671 s on 16 vCPUs (AMD EPYC 9755).", "r²SCAN+rVV10 relaxations of a gas in our DFT code, with other functionals' single points, 7 runs (2 to 5 atoms): 29 to 1,851 s each on 8 vCPUs (AMD EPYC).", "relaxations with the treatment undone, on the learned potential PET-MAD-S (1.6): 116 s on 16 vCPUs (Intel Xeon 6975P-C).", "r²SCAN+rVV10 relaxations of the surfaces that products leave behind, in our DFT code, with other functionals' single points, 2 runs (126 atoms): 3,069 to 7,594 s each on 16 vCPUs (Intel Xeon 6975P-C).", "HSE06 single points in our DFT code, from r²SCAN+rVV10's states, 2 runs (128 atoms): 67 to 98 s each on one H100.", "a look for atoms to remove, on the learned potential PET-MAD-S (1.6), 2 runs: 130 to 158 s each on 16 vCPUs (AMD EPYC 9755).", "basin hopping on the learned potentials PET-MAD-XS and PET-MAD-S (1.6), 2 runs (128 atoms): 3,388 to 4,917 s each on 16 vCPUs (AMD EPYC).", "r²SCAN+rVV10 relaxations of a coverage's candidates in our DFT code, with other functionals' single points (128 atoms): 2,130 s on 16 vCPUs (Intel Xeon 6975P-C).", "relaxations with a learned potential, and not DFT, 3 runs (128 atoms): 2 to 5 s each on one shared H100."]}